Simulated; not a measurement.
{"formula": "SrLa2Fe6Si6", "space_group": "I4/mmm", "property": "orbital make-up of the electronic states", "method": {"name": "r²SCAN, with Löwdin's projections of the states", "program": "our DFT code", "known_error": "In our tests on 61 crystals, our DFT code and VASP agreed within 0.05 eV on a centre and 1 point on a share nine times in ten, but another choice of orbitals often changes a share by 10 to 60% of itself, and typically moves a centre by 0.1 eV, or by 0.3 for an early metal's d and 0.7 for a metal's p."}, "notes": ["Our DFT code projects the states on free atoms' orbitals, made orthogonal by Löwdin's method, and our own script averages over energy, so counts and shares are approximate.", "A shell's centre is the mean energy of the middle 80% of its filled states, over all its element's atoms, and its marks are the means around their 10% and 90% points. Its count includes its share of the bonds, so a formally empty shell has one too.", "Energies are from the Fermi level, and states are counted down to −12 eV, or −17 for La 5d and Si 3p. A shell may have gaps between its marks, so its centre is a mean and needn't be a level. Weight in a distant band can pull a mark far out, and the centre too.", "Densities of states are of both spins, and are converged to about 5%, except beside narrow peaks and in dips. Those at the Fermi level are averaged over about 0.1 eV, so beside a steep edge they take in its tail.", "The rest of the states lies in shells that aren't named, such as most elements' outer s, or in no orbital, as between the atoms. Most metals' empty p shells aren't projected on, so their neighbours' counts and shares take in part of that weight.", "The empty d shell of Sr is projected on for the shares, and not for the counts.", "The d shells of Sr and La are wide enough to take in part of the neighbours' states, so their weight in the filled states and at the Fermi level can be too high.", "The f shell of La is empty in the free atom, so its count is mixed in from other states, and its weight in the filled states and at the Fermi level depends much on the projection.", "The remaining notes are on the crystal's structure and ground state.", "r²SCAN puts the magnetic metals Cr, Fe and Co too low in energy beside many of their compounds, so one that has been made can seem unstable, most of all where that element is among its competing phases.", "r²SCAN can give a metal moments that are too large, or that the real one lacks, and can choose the wrong order."], "caution": "The crystal's structure or ground state is in some doubt; see the notes after the results.", "structure": {"cell": {"a": 4.116, "c": 30.661}, "sites": [["Sr", "2a", 0, 0, 0], ["La", "4e", 0, 0, 0.3333], ["Fe", "4d", 0, 0.5, 0.25], ["Fe", "8g", 0, 0.5, 0.0856], ["Si", "4e", 0, 0, 0.1246], ["Si", "4e", 0, 0, 0.2106], ["Si", "4e", 0, 0, 0.4521]], "relaxed_in": "r²SCAN", "starting_structure": "a calculated one, made by putting other elements into a structure from the Materials Project or the Crystallography Open Database and relaxing it with the learned potential PET-OMat"}, "values": {"filled_shells": {"La 5d": {"electrons_per_atom": 2.4, "centre_eV": -2.68, "lower_mark_eV": -7.9, "upper_mark_eV": -0.5}, "La 4f": {"electrons_per_atom": 0.2, "centre_eV": -1.85, "lower_mark_eV": -5.3, "upper_mark_eV": -0.3}, "Fe 3d": {"electrons_per_atom": 6.8, "centre_eV": -2.39, "lower_mark_eV": -4.0, "upper_mark_eV": -0.5}, "Si 3p": {"electrons_per_atom": 3.2, "centre_eV": -2.9, "lower_mark_eV": -5.6, "upper_mark_eV": -0.9}}, "states_at_the_fermi_level_per_eV_per_atom": 0.48, "mean_states_per_eV_per_atom_in_ranges_from_the_fermi_level": {"−1.5 to 0 eV": 0.88, "−0.3 to 0 eV": 0.52, "0 to 0.3 eV": 0.51, "0 to 1.5 eV": 0.65}, "shares_at_the_fermi_level_percent": {"Fe 3d": 62, "Si 3p": 13, "La 5d": 11, "Sr 4d": 3, "La 4f": 2, "the rest": 9}, "states_at_the_fermi_level_per_eV_per_atom_of_its_element": {"Sr 4d": 0.24, "La 5d": 0.41, "La 4f": 0.061, "Fe 3d": 0.75, "Si 3p": 0.15}}, "ground_state": {"method": "r²SCAN", "program": "our DFT code", "energy_above_hull_meV_per_atom": 57, "magnetic_order": "antiferromagnetic"}, "notes_on_the_results": {"notes": ["Within 1.5 eV of the Fermi level the density of states, per eV and atom and averaged over about 0.1 eV, is highest (1.30) at −0.90 eV. It stays above half of that from −1.43 to −0.23 eV. Within 1.5 eV of the Fermi level it is lowest (0.47) at −0.05 eV.", "The remaining notes are on the crystal's structure and ground state.", "In its magnetic order, a distortion strains the crystal by up to 1.5%, which is averaged out in the structure that is given."]}, "run_times": {"this_property": ["Our DFT code, r²SCAN single point with density of states, 2 runs (30 atoms, 294 k-points, 1,584-point k-mesh for the density of states, spin-polarised): 8.0 to 10 min each on 16 vCPUs (AMD EPYC).", "Of these, the runs added for the analysis of the shells (methods run: r²SCAN) used 2.8 vCPU-hours.", "Of these, the runs added for the analysis of the Fermi level (methods run: r²SCAN) used 2.1 vCPU-hours.", "A calculation may also rest on runs that weren't added for it."]}}